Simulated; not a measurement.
{"formula": "U3Si2", "space_group": "P4/mbm", "property": "phonon-limited electrical resistivity", "method": {"name": "An attempt at harmonic phonons and their coupling to each spin's electrons by linear response in PBEsol, without spin–orbit coupling", "program": "dft", "known_error": "It leaves out magnons and disorder of the spins, and in our tests it gave 0.24 to 0.79 times the measured resistivities of seven magnets that are ordered at 300 K, and Fe's current a polarisation of 21%, against 77% measured in a film (arXiv:2412.20531), but no crystal in those tests has f electrons among its bands."}, "notes": ["It's in PBEsol since we don't run r²SCAN's linear response on magnets.", "The remaining notes are on the crystal's structure and ground state.", "A partly filled 5f shell has several states in r²SCAN, and a calculation can end in one that is up to 0.1 eV per atom above the lowest, with another gap and another ranking of the magnetic orders. In our tests, r²SCAN's volumes for metals with moments on uranium ran from 4% too small to 7% too large.", "DFT can miss strong correlation in the 5f bands of uranium, so the real states at the Fermi level may be quite different.", "r²SCAN can give a metal moments that are too large, or that the real one lacks, and can choose the wrong order."], "caution": "The crystal's structure or ground state is in some doubt; see the notes after the results.", "values": {"resistivity_300K_microohm_cm": null}, "structure": {"cell": {"a": 7.422, "c": 3.973}, "sites": [["U", "2a", 0, 0, 0], ["U", "4h", 0.1814, 0.6814, 0.5], ["Si", "4g", 0.3858, 0.8858, 0]], "relaxed_in": "r²SCAN", "starting_structure": "a calculated one from the Materials Project"}, "ground_state": {"method": "r²SCAN", "program": "dft", "energy_above_hull_meV_per_atom": 96, "magnetic_order": "antiferromagnetic"}, "notes_on_the_results": {"notes": ["No value is given. PBEsol loses its moments, so the response would be of another state than the ground state's. Either state may be the real one. PBEsol treats the f electrons of U as ordinary band electrons, which is wrong where they are nearly localised.", "The remaining notes are on the crystal's structure and ground state.", "The ground state's moments on uranium are the spins alone, without the orbital moments that spin–orbit coupling brings. The real moments on uranium, and their order, may be quite different, and in many such metals they vanish.", "Against the structure on which the magnetic orders were first compared, the lowest one's relaxation strains the crystal by up to 2.1% and shifts atoms by up to 0.05 Å."]}, "run_times": {"this_property": ["PBEsol single point, 2 runs (20 atoms): 18 s (3×3×3 k-mesh, spin-polarised) and 34 s (250 k-points) on 4 vCPUs (Intel Xeon).", "PBEsol single point (20 atoms, 250 k-points, spin-polarised): 16 s on 16 vCPUs (AMD EPYC).", "PBEsol relaxation (20 atoms, 5×5×5 k-mesh, spin-polarised, 9 steps): 7.5 min on 16 vCPUs (Intel Xeon).", "Together these used 2.1 vCPU-hours."]}}